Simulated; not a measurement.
{"formula": "Pd4S", "space_group": "P-42_1c", "property": "surface energy and work function", "of": {"face": "(1 0 1)", "terminations": ["half a plane of Pd, with Pd at 0.45 Å and 2 S at 0.74 Å beneath it as cut", "half a plane of Pd, with Pd at 0.75 Å and 2 Pd at 1.16 Å beneath it as cut"]}, "method": {"name": "r²SCAN on a slab", "program": "dft", "known_error": "In our r²SCAN tests, work functions were 0.2 eV too low on average and up to 0.7 (37 faces of 16 crystals), and five elements' mean surface energies within 21% of measurement; compounds' are untested."}, "notes": ["The surface stress is rough: in our test on one face of a metal, it went from 0.8 to 1.9 N/m with the mesh and the thickness.", "The cut leaves half of one plane on each side, and a face that ends in a whole plane can have very different values.", "The cut breaks 34.4 Pd–Pd (2.78 to 2.97 Å) and 12.7 Pd–S (2.34 to 2.49 Å) bonds per nm², for the two new faces together.", "The slab's two sides differ, so its energy and stress are their means, and any pair of numbers is in the order of the terminations.", "The slab is bare and stoichiometric. A learned potential (PET-OMat) chose its cut and starting positions, from which r²SCAN relaxed it, with its middle held. A reconstruction may have been missed, and no other thickness was tried."], "values": {"mean_surface_energy_J_per_m2": 1.31, "work_function_eV": [4.93, 4.72], "mean_tensile_surface_stress_averaged_over_directions_N_per_m": 1.3, "outer_atoms_move_out_from_slab_middle_A": [{"Pd": -0.15}, {"Pd": -0.36}]}, "structure": {"cell": {"a": 5.151, "c": 5.616}, "sites": [["Pd", "8e", 0.1485, 0.2678, 0.3422], ["S", "2a", 0, 0, 0]], "relaxed_in": "r²SCAN", "starting_structure": "a calculated one from the Materials Project", "slab": {"atoms": 60, "thickness_A": 11.4, "surface_cell": {"a": 7.62, "b": 10.3, "gamma": 90.0}}}, "ground_state": {"method": "r²SCAN", "program": "dft", "energy_above_hull_meV_per_atom": 0, "magnetic_order": "none"}, "notes_on_the_results": {"notes": ["Another cut of this face gives 1.31 J/m², as the mean of its two sides.", "Another cut of this face gives 1.34 J/m²."]}, "run_times": {"this_property": ["The learned potential PET-OMat, first guess at the structure, which DFT may not use (10 atoms): 9 s on 4 vCPUs (AMD EPYC).", "The learned potential PET-OMat, screening and relaxations of candidate slabs, 3 runs (at most 112 atoms): from 45 s (1 face) to 5.8 min (12 faces) on 16 vCPUs (Intel Xeon), summing to 7.9 min.", "r²SCAN relaxation in a fixed cell, 7 runs (cell with vacuum): from 7.1 min (30 atoms, 35 k-points, 6 steps) to 36 min (60 atoms, 21 k-points, 17 steps) on 16 vCPUs, summing to 2.1 h.", "r²SCAN single point, 14 runs: from 14 s (10 atoms, 1,452 k-points) to 21 min (60 atoms, 48 k-points, cell with vacuum) on 16 vCPUs, summing to 58 min.", "Together these used 52 vCPU-hours.", "These runs were for 7 cuts of its faces together."]}}